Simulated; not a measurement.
{"material": "amorphous SiO₂/largely crystalline HfO₂ with an oxide layer of 75% Ga and 25% Nd", "family": "dipole layers between amorphous silica and largely crystalline hafnia", "design": {"dopant": "Ga", "codopant": "Nd", "share": 25}, "added_cations_1e14_per_cm2": {"Ga": 5.44, "Nd": 1.81}, "method": "Learned potentials made this structure. NEP89 quenched the two films, and PET-MAD relaxed them, and then, with every mass set to 25 u, melted the middle of the stack at 5000 K, held it at 3200 K for 4.5 ps, cooled it to 1400 K in 9 ps and then to 100 K, and relaxed it. r²SCAN in our DFT code at 500 eV (PAW, Γ point, dipole correction) then relaxed it for up to 12 steps, towards 0.12 eV/Å. Atoms tagged 0 stayed where the potentials put them, and those tagged 2 moved as one body. The undoped stacks' and crystalline oxides' values were calculated beforehand in our DFT code, with the same PAW files. A threshold shift is the vacuum step of a blank, which is the same stack with a layer of HfO₂, less this stack's. The learned potential is poor for open 4f shells, so it melted La in place of Nd, and only the DFT relaxation tells the two apart. There Nd is trivalent, with its 4f electrons held in the core, so their levels are left out of the gap.", "check_against_measurements": "This method missed its check: for six elements, differences between mean shifts were 0.32 V off, where 0.25 was allowed and predicting no change gives 0.44. That supports a large change's direction, and not its size. The other quantities are unchecked. No measured shift was compared for Ga. No measured shift was compared for Nd.", "limits": "There is no silicon channel, gate metal or fixed charge, and the layer was put at the interface by hand. The potentials have no explicit long-range electrostatics. PET-MAD's energies favour large dipoles more than r²SCAN's do, so it probably exaggerates differences between layers. The slab's free faces can set its gap. The melt's height is fixed by an assumed volume for each oxide, which the added thickness mostly repeats.", "note": "This is one small glass. Its step scatters from glass to glass by 0.6 to 1.2 V, depending on the layer, so only the mean of many is a prediction. A state's shares are as our DFT code divides it among the atoms, and another division would give other shares.", "caution": "Some of these results are doubtful; see the notes after them.", "zero_of_the_shifts": "The blank only adds HfO₂ to HfO₂, which should shift nothing, yet its vacuum step lies 0.26 ± 0.05 V from that of the stack with no layer, for an unknown cause. So the zero of these shifts is unsure by about that much, and those from the blank were mostly more negative than the measured ones. This layer's mean shift is negative from the blank and positive from the stack with no layer, so the calculation doesn't show which way it moves a threshold.", "threshold_shift_of_all_cells_V": {"mean": -0.177, "standard_error": 0.075, "cells": 128, "mean_from_the_stack_with_no_layer": 0.088}, "r2SCAN": {"vacuum_step_hafnia_less_silica_eV": -0.96, "slab_gap_eV": 4.264, "highest_filled_state_shares": {"O": 0.93, "Si": 0.0, "Hf": 0.03, "Ga": 0.01, "Nd": 0.03}, "lowest_empty_state_shares": {"O": 0.56, "Si": 0.08, "Hf": 0.09, "Ga": 0.22, "Nd": 0.05}, "threshold_shift_V": -0.666, "largest_force_left_eV_per_angstrom": 0.08, "dopants": {"Ga": {"effective_coordination_number": 4.55, "oxygen_bond_angstrom": 1.903, "share_of_its_oxygens_on_Si": 0.38, "share_of_its_oxygens_on_Hf": 0.75}, "Nd": {"effective_coordination_number": 5.4, "oxygen_bond_angstrom": 2.43, "share_of_its_oxygens_on_Si": 0.46, "share_of_its_oxygens_on_Hf": 0.69}}, "Si_O_Si_bridges": 41, "oxygens_on_one_Si": 15, "O_O_bonds": 0}, "structure_from_the_learned_potentials": {"cell_angstrom": [10.5, 10.5, 29.0], "elements": "O O O Si O Si Si Si O O O O O O Si O Si Si O O O O O O Si O Si O O Si Si Si O Si O O O Si Si O O O O O O O O Si O O O Si O Si O O O O O O Si O Si O Si O Si O Si O Si O O O O O O O Hf O O O O O O Hf Hf Hf O Hf O Hf O O Hf O O O O O O O O O O Hf O O Hf O O O O Hf O Hf Hf O O O O Hf O Hf O O Hf O O O Hf Hf O O Hf Hf Hf Hf O Hf Hf O O Hf Ga O O Nd O O O Ga Ga O Ga O Nd Ga O O O Ga O O", "tags": "10100011111111100111100011000101010111110011101110101110000000100111000011211211212212221111122212121121122211221111222221211221111121222221222111111111111111111111", "positions_angstrom": [[5.086, 8.25, 11.554], [4.009, 0.845, 5.896], [0.893, 6.616, 12.664], [4.506, 9.771, 6.01], [3.148, 3.468, 6.363], [2.521, 4.906, 6.959], [3.057, 5.078, 9.93], [8.452, 2.965, 9.277], [5.904, 9.537, 18.033], [2.762, 7.486, 19.094], [6.902, 4.465, 14.236], [0.38, 1.497, 12.56], [1.537, 5.487, 10.319], [0.022, 9.179, 12.44], [2.436, 4.282, 16.231], [4.399, 2.02, 8.256], [7.486, 9.611, 6.202], [4.086, 2.769, 11.66], [5.289, 3.659, 12.339], [3.234, 2.075, 12.828], [8.667, 0.449, 12.056], [7.993, 0.663, 6.061], [10.472, 0.589, 6.445], [8.596, 8.468, 5.788], [5.531, 1.515, 9.373], [6.828, 6.339, 11.176], [9.773, 7.464, 6.343], [3.448, 8.718, 5.299], [9.188, 4.302, 8.473], [6.343, 3.16, 13.45], [3.411, 1.947, 6.958], [9.106, 9.441, 11.695], [0.634, 7.739, 5.454], [3.004, 7.261, 15.184], [2.069, 1.305, 7.616], [0.901, 7.922, 10.191], [4.928, 9.966, 13.68], [9.205, 2.096, 12.267], [4.128, 8.85, 12.742], [6.813, 2.618, 9.34], [2.666, 6.396, 6.251], [0.243, 10.16, 8.841], [9.016, 9.014, 10.138], [3.232, 3.625, 10.599], [9.464, 6.374, 10.934], [9.349, 5.873, 6.271], [5.888, 10.398, 9.467], [0.608, 6.577, 11.082], [10.074, 5.607, 15.472], [8.902, 1.745, 8.339], [4.844, 1.632, 10.824], [9.834, 4.478, 6.984], [4.199, 6.001, 10.613], [8.214, 6.748, 11.918], [9.079, 2.846, 10.798], [1.863, 9.152, 7.139], [10.144, 7.732, 7.92], [6.03, 9.548, 5.429], [9.42, 3.087, 6.179], [0.948, 4.583, 7.133], [9.185, 1.55, 6.739], [3.348, 5.159, 8.317], [5.447, 6.996, 10.583], [7.209, 9.273, 7.765], [2.166, 7.961, 6.025], [8.657, 6.152, 13.371], [10.325, 8.656, 9.236], [5.784, 2.606, 18.077], [1.078, 0.036, 7.501], [4.611, 9.432, 7.608], [5.838, 8.989, 8.563], [5.655, 7.423, 8.951], [0.718, 0.809, 19.963], [1.535, 8.029, 15.22], [1.544, 4.345, 23.648], [5.756, 0.811, 20.057], [9.586, 8.898, 15.067], [3.983, 0.836, 23.698], [9.463, 0.731, 17.658], [8.474, 3.8, 16.253], [1.579, 2.598, 21.692], [3.45, 9.828, 18.921], [1.543, 0.845, 23.645], [6.796, 7.839, 23.649], [5.516, 6.161, 18.081], [5.421, 4.339, 22.175], [0.172, 4.341, 22.173], [8.089, 6.088, 23.273], [0.221, 4.398, 20.025], [7.074, 2.534, 19.656], [8.191, 6.225, 17.808], [1.52, 6.027, 19.556], [0.79, 9.969, 17.533], [3.986, 4.338, 23.699], [5.42, 0.837, 22.176], [9.234, 0.84, 23.701], [4.057, 0.702, 16.351], [1.581, 9.589, 21.691], [8.118, 7.682, 19.965], [9.236, 4.34, 23.698], [7.617, 2.268, 12.976], [0.18, 6.42, 18.071], [9.552, 2.592, 21.883], [3.205, 2.091, 18.884], [5.617, 4.275, 20.048], [8.087, 9.587, 23.274], [9.557, 9.593, 21.885], [4.304, 2.587, 21.885], [7.214, 9.545, 19.584], [0.387, 7.94, 20.041], [6.831, 6.09, 21.69], [9.555, 6.09, 21.879], [5.646, 7.85, 20.049], [4.52, 7.971, 18.284], [1.874, 0.244, 14.423], [9.671, 4.62, 17.643], [8.086, 2.59, 23.276], [4.306, 9.586, 21.883], [6.832, 9.584, 21.692], [6.795, 4.342, 23.646], [1.545, 7.838, 23.642], [4.649, 0.77, 18.196], [1.582, 6.086, 21.686], [1.57, 9.521, 19.427], [1.37, 4.326, 17.472], [4.306, 6.087, 21.882], [0.17, 0.843, 22.175], [8.836, 9.321, 18.23], [10.229, 2.551, 18.16], [8.253, 0.942, 19.407], [3.905, 1.029, 14.453], [1.348, 2.758, 19.451], [9.237, 7.838, 23.695], [2.777, 4.465, 19.73], [0.173, 7.839, 22.17], [5.424, 7.837, 22.176], [2.837, 6.087, 23.271], [2.836, 2.589, 23.274], [3.986, 7.837, 23.699], [6.944, 6.05, 19.514], [2.837, 9.586, 23.273], [6.829, 2.588, 21.693], [6.793, 0.838, 23.646], [10.352, 7.171, 14.291], [0.661, 2.135, 14.415], [10.156, 0.998, 15.542], [3.687, 7.622, 13.742], [6.257, 4.469, 16.528], [2.889, 9.598, 12.025], [9.762, 3.229, 13.553], [3.936, 7.773, 16.376], [0.709, 9.79, 15.65], [4.202, 3.744, 18.844], [5.612, 2.191, 14.549], [1.386, 10.393, 12.598], [8.082, 8.354, 12.373], [7.726, 0.109, 14.673], [9.38, 7.61, 18.583], [2.071, 3.023, 15.229], [7.781, 0.828, 16.619], [2.642, 5.666, 15.345], [8.824, 4.535, 14.513], [8.075, 4.181, 19.114], [3.9, 4.079, 16.959]]}, "structure_after_r2SCAN": {"cell_angstrom": [10.5, 10.5, 29.0], "elements": "O O O Si O Si Si Si O O O O O O Si O Si Si O O O O O O Si O Si O O Si Si Si O Si O O O Si Si O O O O O O O O Si O O O Si O Si O O O O O O Si O Si O Si O Si O Si O Si O O O O O O O Hf O O O O O O Hf Hf Hf O Hf O Hf O O Hf O O O O O O O O O O Hf O O Hf O O O O Hf O Hf Hf O O O O Hf O Hf O O Hf O O O Hf Hf O O Hf Hf Hf Hf O Hf Hf O O Hf Ga O O Nd O O O Ga Ga O Ga O Nd Ga O O O Ga O O", "tags": "10100011111111100111100011000101010111110011101110101110000000100111000011211211212212221111122212121121122211221111222221211221111121222221222111111111111111111111", "positions_angstrom": [[4.93, 8.281, 11.406], [4.009, 0.845, 5.896], [0.663, 6.622, 12.616], [4.506, 9.771, 6.01], [3.148, 3.468, 6.363], [2.521, 4.906, 6.959], [2.944, 5.08, 9.896], [8.404, 2.982, 9.229], [5.464, 9.761, 17.736], [2.312, 7.707, 18.782], [6.569, 4.454, 14.122], [0.18, 1.621, 12.385], [1.426, 5.5, 10.273], [-0.049, 9.288, 12.269], [2.021, 4.52, 16.052], [4.399, 2.02, 8.256], [7.486, 9.611, 6.202], [3.897, 2.772, 11.542], [5.031, 3.738, 12.207], [2.993, 2.112, 12.69], [8.486, 0.472, 12.018], [7.993, 0.663, 6.061], [10.472, 0.589, 6.445], [8.596, 8.468, 5.788], [5.509, 1.509, 9.371], [6.688, 6.319, 11.144], [9.773, 7.464, 6.343], [3.448, 8.718, 5.299], [9.188, 4.302, 8.473], [6.09, 3.158, 13.277], [3.411, 1.947, 6.958], [8.996, 9.496, 11.603], [0.634, 7.739, 5.454], [2.686, 7.414, 14.943], [2.069, 1.305, 7.616], [0.828, 7.931, 10.19], [5.047, 9.77, 13.659], [9.014, 2.16, 12.185], [4.105, 8.821, 12.688], [6.771, 2.615, 9.29], [2.666, 6.396, 6.251], [0.243, 10.16, 8.841], [8.926, 9.065, 10.043], [3.054, 3.579, 10.446], [9.33, 6.381, 10.814], [9.349, 5.873, 6.271], [5.88, 10.394, 9.476], [0.469, 6.57, 11.028], [9.755, 5.598, 15.389], [8.902, 1.745, 8.339], [4.758, 1.631, 10.799], [9.834, 4.478, 6.984], [4.076, 5.994, 10.599], [8.093, 6.754, 11.812], [8.983, 2.92, 10.736], [1.863, 9.152, 7.139], [10.144, 7.732, 7.92], [6.03, 9.548, 5.429], [9.42, 3.087, 6.179], [0.948, 4.583, 7.133], [9.185, 1.55, 6.739], [3.348, 5.159, 8.317], [5.333, 6.971, 10.528], [7.209, 9.273, 7.765], [2.166, 7.961, 6.025], [8.442, 6.13, 13.264], [10.273, 8.674, 9.223], [5.374, 2.811, 17.737], [1.078, 0.036, 7.501], [4.611, 9.432, 7.608], [5.838, 8.989, 8.563], [5.655, 7.423, 8.951], [0.269, 1.011, 19.657], [1.266, 8.249, 14.932], [1.055, 4.561, 23.329], [5.285, 1.035, 19.733], [9.253, 8.895, 14.857], [3.494, 1.052, 23.379], [9.026, 0.927, 17.348], [8.066, 3.891, 16.131], [1.09, 2.814, 21.372], [3.001, 10.059, 18.588], [1.054, 1.061, 23.325], [6.307, 8.055, 23.33], [5.09, 6.397, 17.8], [4.932, 4.555, 21.856], [-0.316, 4.557, 21.853], [7.6, 6.304, 22.953], [-0.257, 4.614, 19.685], [6.609, 2.737, 19.351], [7.735, 6.4, 17.498], [1.092, 6.223, 19.232], [0.351, 10.109, 17.278], [3.497, 4.554, 23.38], [4.932, 1.053, 21.857], [8.745, 1.056, 23.381], [3.667, 0.839, 16.005], [1.092, 9.805, 21.371], [7.655, 7.907, 19.657], [8.748, 4.556, 23.379], [7.382, 2.348, 12.739], [-0.268, 6.666, 17.763], [9.063, 2.808, 21.563], [2.766, 2.324, 18.532], [5.147, 4.484, 19.733], [7.598, 9.803, 22.955], [9.068, 9.809, 21.566], [3.815, 2.803, 21.566], [6.765, 9.784, 19.276], [-0.075, 8.138, 19.735], [6.342, 6.306, 21.37], [9.066, 6.306, 21.56], [5.181, 8.074, 19.753], [4.085, 8.21, 18.014], [1.551, 0.457, 14.312], [9.275, 4.807, 17.455], [7.597, 2.806, 22.956], [3.817, 9.802, 21.563], [6.343, 9.8, 21.372], [6.306, 4.558, 23.326], [1.056, 8.054, 23.323], [4.211, 0.996, 17.857], [1.093, 6.302, 21.367], [1.13, 9.712, 19.14], [1.032, 4.629, 17.36], [3.817, 6.303, 21.563], [-0.319, 1.059, 21.856], [8.377, 9.536, 17.938], [9.871, 2.741, 17.827], [7.807, 1.17, 19.104], [3.722, 0.838, 14.097], [0.925, 2.954, 19.167], [8.748, 8.054, 23.376], [2.345, 4.662, 19.556], [-0.316, 8.055, 21.851], [4.935, 8.053, 21.856], [2.348, 6.303, 22.952], [2.347, 2.805, 22.954], [3.497, 8.053, 23.38], [6.496, 6.277, 19.226], [2.348, 9.802, 22.954], [6.34, 2.804, 21.373], [6.304, 1.054, 23.326], [10.105, 7.156, 14.244], [0.406, 2.202, 14.291], [9.757, 1.053, 15.269], [3.472, 7.575, 13.513], [5.922, 4.685, 16.38], [2.941, 9.909, 12.323], [9.485, 3.267, 13.459], [3.63, 7.985, 16.079], [0.314, 9.907, 15.415], [3.727, 3.997, 18.564], [5.386, 2.017, 14.199], [1.213, 10.564, 12.49], [8.001, 8.36, 12.243], [7.367, 0.131, 14.375], [8.922, 7.827, 18.272], [1.579, 3.297, 15.112], [7.371, 0.98, 16.318], [2.158, 5.89, 15.141], [8.5, 4.524, 14.408], [7.595, 4.401, 18.856], [3.523, 4.368, 16.7]]}, "notes_on_the_results": {"known_limit": "Where our DFT code holds a lanthanide's 4f shell in the core, it uses pslibrary's PAW files with an added f projector. That projector was set by agreement with VASP, so a repeat in VASP isn't wholly independent. "}, "run_times": ["melt and quench of 2 cells with the learned potential PET-MAD, 64 runs (164 atoms): 2,640 to 5,559 s each on 4 vCPUs (AMD EPYC, Intel Xeon).", "r²SCAN relaxation in our DFT code, 128 runs (164 atoms): 117 to 1,167 s each on 16 vCPUs (AMD EPYC, Intel Xeon).", "HSE06 single point in our DFT code, 4 runs (164 atoms): 481 to 775 s each on 16 vCPUs (AMD EPYC, Intel Xeon)."]}